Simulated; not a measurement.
{"formula": "BaLaAuSi3", "space_group": "Fmmm", "property": "optical response and colour of a metal", "method": {"name": "r²SCAN", "program": "dft", "known_error": "In our tests on 21 metals, its reflectance near 633 nm missed the measured one by 4 percentage points in the median, but by 19 to 28 in copper, TiN and AuAl₂, and in an earlier test by 38 in VN."}, "notes": ["The spectrum is that of independent particles, without local fields or spin–orbit coupling. The free electrons' damping isn't calculated, but taken as 0.1 eV. The transitions between bands are smeared by 0.1 eV, and their lifetimes, which would smooth peaks and dips, are left out.", "A reflectance is a flat surface's at normal incidence, and the colour is that of its mirror reflection in daylight. They and ε are means over polarisations. The film is free-standing and has that mean ε, and the sunlight is AM1.5G. The sphere is far smaller than the wavelength, and a value for a range is a mean over photon energy. The dip is the lowest clear local minimum from 390 to 750 nm, and its place is only rough.", "r²SCAN misplaces the f levels of La, so the transitions from or to them are unreliable.", "The lowest plasmon is taken as the first energy at which ε₁ rises through zero with an ε₂ under 2, or under 5 if that zero is sharp. The strongest peak of energy loss can lie far higher. Over 8 eV ε₁ often grazes zero, so the plasmon can be many eV wide, and another zero could have counted. Its energy hasn't been tested against measurement."], "structure": {"cell": {"a": 8.388, "b": 9.402, "c": 14.698}, "sites": [["Ba", "8f", 0.25, 0.25, 0.25], ["La", "8h", 0, 0.2393, 0], ["Au", "8i", 0, 0, 0.336], ["Si", "8i", 0, 0, 0.1598], ["Si", "16n", 0.2456, 0, 0.0794]], "relaxed_in": "r²SCAN", "starting_structure": "a calculated one from the Open Quantum Materials Database"}, "values": {"unscreened_plasma_energy_of_free_electrons_eV": 2.5, "least_unscreened_plasma_energy_over_polarisations_eV": 1.96, "polarisation_of_plasmon_and_onset": "along a", "lowest_plasmon_eV": 12.37, "interband_onset_eV": null, "reflectance_percent": {"450 nm": 42, "550 nm": 48, "633 nm": 43, "650 nm": 42}, "permittivity_at_633_nm": {"ε1": 9.7, "ε2": 18}, "dip_in_reflectance": {"wavelength_nm": 660, "reflectance_percent": 42}, "interband_ε2": {"0.5 eV": 27, "0.75 eV": 16, "1 eV": 15, "1.25 eV": 16, "1.5 eV": 15, "2 eV": 19, "3 eV": 15, "5 eV": 8.5}, "colour_CIELAB": {"L*": 74, "a*": -2, "b*": 4, "C*": 4}, "sunlight_absorbed_by_an_opaque_piece_percent": 54, "daylight_through_a_10_nm_film_percent": 26, "width_of_hyperbolic_range_eV": 0.0, "absorption_of_a_small_sphere_in_water_um2_per_um3": {"400 to 700 nm": 13, "700 to 1350 nm": 6.2}, "mean_interband_ε2_from_800_to_2500_nm": 17}, "ground_state": {"method": "r²SCAN", "program": "dft", "energy_above_hull_meV_per_atom": 32, "magnetic_order": "none"}, "notes_on_the_results": {"notes": ["The free electrons' plasma energy is 2.50 eV (2.8 along a, 2.0 along b and 2.6 along c). The plasmon is given for light polarised along a, where the crystal conducts best. That polarisation's ε₁ first rises through zero at 0.71 eV, but with an ε₂ of 19 that is too damped to count as a plasmon. The lowest zero that is sharp, or has little loss, is the plasmon at 12.37 eV.", "Up to 8 eV, the mean ε₂ of the transitions between bands has a local peak of 20 at 2.1 eV. For light polarised along a, the ε₂ of the transitions between bands is already over 1 at 0.3 eV, the lowest energy that is looked at, so no onset is given. A clear window, in which it stays under 1 just above the plasmon, is looked for only where the plasmon lies under 5 eV.", "At 633 nm, by axis, ε is 14 + 26i along a, 5.2 + 4.5i along b and 10 + 24i along c. Depending on the polarisation, it reflects 53% along a, 23% along b and 52% along c, a contrast of 30 points.", "Between 0.5 and 5 eV, a small sphere of it in water absorbs with its most prominent peak at 1.76 eV, where its cross-section for each volume is 9.2 μm² per μm³ and ε is 1.9 + 6.8i for the polarisation that absorbs most. By 5 eV that cross-section has risen further, to 56. The sphere's plasmon needs ε₁ near −3.5 and a small ε₂.", "From 3.11 eV to 5.76 eV, ε₁ is negative for one polarisation and positive for another, and that is the widest of several such stretches. But to count as hyperbolic it has to be larger in size than ε₂ in both, and no such range is 0.05 eV wide. Within that stretch it comes nearest at 3.56 eV, where ε is −5.5 + 11i along a, 6.6 + 9.5i along b and −4.8 + 13i along c."]}, "run_times": {"this_property": ["r²SCAN single point with independent-particle optics (12 atoms, 243 k-points, 168 bands, k·p interpolation between the k-points): 2.4 min on 4 vCPUs (AMD EPYC)."]}}